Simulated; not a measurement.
{"formula": "Sc2CrC3", "space_group": "Pbam", "property": "magnetic ordering temperature, exchange couplings and magnons", "method": {"name": "r²SCAN linear response, with a classical Monte Carlo", "program": "The DFT code and UppASD 6.0.2"}, "notes": ["The spins are turned slightly, with all the electrons free to relax, and the energy is mapped on E = −Σ J e·e over pairs of unit vectors, so a positive J favours parallel spins.", "The Curie–Weiss temperature is much rougher than an ordering temperature, and can have the wrong sign where couplings compete.", "A coupling's neighbours are the number of such pairs that an atom of its first site has, on average.", "The remaining notes are on the crystal's structure and ground state.", "r²SCAN can give a metal moments that are too large, or that the real one lacks, and can choose the wrong order."], "caution": "Some of these results are doubtful; see the notes after them.", "values": {"curie_temperature_K": 171, "mean_field_temperature_K": 301, "curie_weiss_temperature_K": 301, "model_keeps_the_order": true, "magnon_bandwidth_meV": 400, "spin_wave_stiffness_meV_Å2": 285, "exchange_stiffness_pJ_per_m": 1.9, "mean_spins_with_what_they_induce_μB": {"Cr": 1.11}, "chief_couplings": [{"pair": "Cr–Cr", "distance_Å": 3.28, "neighbours": 2, "J_meV": 29.0}, {"pair": "Cr–Cr", "distance_Å": 3.96, "neighbours": 2, "J_meV": 12.3}, {"pair": "Cr–Cr", "distance_Å": 5.14, "neighbours": 4, "J_meV": -5.8}, {"pair": "Cr–Cr", "distance_Å": 5.54, "neighbours": 1, "J_meV": 10.2}, {"pair": "Cr–Cr", "distance_Å": 5.92, "neighbours": 2, "J_meV": 5.3}, {"pair": "Cr–Cr", "distance_Å": 6.44, "neighbours": 2, "J_meV": -6.4}]}, "structure": {"cell": {"a": 5.771, "b": 14.095, "c": 3.284}, "sites": [["Sc", "2a", 0, 0, 0], ["Sc", "2d", 0, 0.5, 0.5], ["Sc", "4g", 0.1242, 0.3129, 0], ["Cr", "4h", 0.2013, 0.1539, 0.5], ["C", "4g", 0.1819, 0.5919, 0], ["C", "4h", 0.1053, 0.7784, 0.5], ["C", "4h", 0.1376, 0.8825, 0.5]], "relaxed_in": "r²SCAN", "starting_structure": "a measured one from the Crystallography Open Database"}, "ground_state": {"method": "r²SCAN", "program": "dft", "energy_above_hull_meV_per_atom": null, "magnetic_order": "ferromagnetic", "kind_of_order_is_decided_in_this_method": null}, "notes_on_the_results": {"notes": ["In this calculation it is a metal.", "All of one atom's couplings add up to: Cr +77.7 meV. The model fades them out between 12 and 24 Å, and each sum is of the faded ones, though the chief couplings are given whole.", "In the model this order is stable against every small turn, so no spiral, canting or other order lies lower.", "Moments this small change their size as they turn, which the model leaves out, so the temperatures may be wrong by a factor of two or more. Couplings that oppose this order cancel 47% of those that favour it. The Monte Carlo's figure is sensitive to errors in that share.", "The magnons are from linear spin-wave theory without anisotropy. Their stiffness is the geometric mean of three principal values that run from 60 to 700 meV Å². The higher magnons would be broadened by the electrons' spin flips. The model holds these small moments at a fixed size, so its magnons may be far off.", "The response is on a k-mesh of 420 points, with a smearing of 0.1 eV.", "A metal's distant couplings converge slowly. In our test on 142 metals of up to 16 atoms, by the force theorem, a k-mesh 1.5 times as fine, with the couplings faded out by 36 Å, changed the mean-field temperature by a median 1%. It changed those stiffnesses and magnon speeds that we would give as values by a median 3%, and one in ten by over 14%, and it reversed the order's stability against small turns in 9 of the metals.", "The remaining notes are on the crystal's structure and ground state.", "The energy above the hull isn't given, since it didn't pass our checks.", "The ground state's band gap isn't given, since it didn't pass our checks.", "Whether the kind of order is decided isn't given, since it didn't pass our checks."]}, "run_times": {"this_property": ["r²SCAN single point (24 atoms, 56 k-points, spin-polarised, light settings): 22 s on 4 vCPUs (AMD EPYC).", "r²SCAN single point with exchange couplings (24 atoms, 420 k-points, spin-polarised): 6.8 min on 16 vCPUs (Intel Xeon).", "UppASD, classical Heisenberg Monte Carlo temperature scan with the model's ground state and spin waves (4 spins and 1,714 couplings per cell, supercells of some thousands of spins): 5.1 min on 2 vCPUs (AMD EPYC).", "Together these used 2.0 vCPU-hours."]}}